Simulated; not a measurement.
{"formula": "Ca3IrO6", "space_group": "R-3", "property": "effective masses", "method": {"name": "r²SCAN without spin–orbit coupling or phonons, as the bare bands' conductivity masses, averaged over each edge's carriers at 300 K", "program": "The DFT code and BoltzTraP2 26.3.1"}, "notes": ["A carrier's mass is the harmonic mean over directions.", "The distance to the next band is the least at one k-point, among the states within 0.1 eV of the edge.", "A density-of-states mass is that of one band with both spins which would hold as many carriers.", "Spin–orbit coupling on its heavy atoms can change the masses markedly.", "The moments are held in their order, which a real crystal may have lost at 300 K. Another order, even of nearly the same energy, can halve or double a heavy mass.", "Coordinates of k are in the reciprocal axes of the conventional cell.", "The remaining notes are on the crystal's structure and ground state.", "With spin–orbit coupling a gap in r²SCAN is usually too narrow, so it needn't be nearer the real one than the gap without.", "The magnetic orders were compared without spin–orbit coupling, which is strong on Ir, and can change which is lowest.", "r²SCAN can choose the wrong magnetic order, or give one to a crystal that really has none."], "caution": "Some of these results are doubtful; see the notes after them.", "values": {"electron_mass_mₑ": 5.8, "electron_masses_by_direction_mₑ": {"in the ab plane": 5.4, "along c": 6.9}, "electron_density_of_states_mass_mₑ": 7.0, "effective_density_of_conduction_states_at_300_K_per_cm3": 4.6e+20, "conduction_bottom_at": "zone-boundary point k = (0, 1, 0.5)", "distance_to_the_next_conduction_band_of_its_spin_eV": 0.01, "distance_to_the_conduction_bottom_of_the_other_spin_eV": 0.05, "hole_mass_mₑ": 7.9, "hole_masses_by_direction_mₑ": {"in the ab plane": 8.0, "along c": 7.8}, "hole_density_of_states_mass_mₑ": 10, "effective_density_of_valence_states_at_300_K_per_cm3": 8.4e+20, "valence_top_at": "zone-boundary point k = (0.5, 0, 0.5)", "distance_to_the_next_valence_band_of_its_spin_eV": 0.0, "distance_to_the_valence_top_of_the_other_spin_eV": 0.06}, "structure": {"cell": {"a": 9.362, "c": 10.914}, "sites": [["Ca", "18f", 0.042, 0.2697, 0.204], ["Ir", "3a", 0, 0, 0], ["Ir", "3b", 0, 0, 0.5], ["O", "18f", 0.027, 0.1786, 0.8956], ["O", "18f", 0.027, 0.1861, 0.4035]], "relaxed_in": "r²SCAN", "starting_structure": "a calculated one from the Open Quantum Materials Database"}, "ground_state": {"method": "r²SCAN", "program": "dft", "energy_above_hull_meV_per_atom": 0, "magnetic_order": "ferrimagnetic"}, "notes_on_the_results": {"notes": ["HSE06 puts the conduction bottom at zone-boundary point k = (0.5, 0, 0.5), so the electrons' masses may differ from these.", "The gap of these bands, 1.04 eV, is well under HSE06's, 2.25, so their edges may be other states than the real ones, or have other shapes.", "The remaining notes are on the crystal's structure and ground state.", "Its opposed Ir moments are equal, as in an antiferromagnet, and it counts as ferrimagnetic only because no symmetry relates their sites.", "Without a U, the gap in r²SCAN of a compound with moments on an open d shell can be several times too narrow."], "on_the_method": {"known_error": "We have no test on magnets or on bands as narrow as its electrons' and holes', whose masses depend strongly on the functional, and whose real carriers often hop as small polarons."}}, "run_times": {"this_property": ["r²SCAN single point with band energies, 5 runs (20 atoms, 128 k-points, spin-polarised): from 14 s (bands at 35 k-points) to 83 s (bands at 263 k-points) on 16 vCPUs (AMD EPYC), summing to 4.3 min.", "BoltzTraP2, band interpolation and Boltzmann transport (20 atoms, 12 bands, 530 irreducible k-points): 7 s on 4 vCPUs (Intel Xeon).", "Together these used 70 vCPU-minutes."]}}